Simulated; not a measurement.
{"formula": "C26H24N2NiO2S4", "space_group": "P-1", "property": "refractive index and optical absorption", "method": {"name": "r²SCAN+rVV10 by independent particles, moved to HSE06's gap, without excitons, local fields, phonons or spin–orbit coupling", "program": "dft"}, "notes": ["The onsets rest on HSE06's gap, which is too narrow in such crystals, and leave out excitons, which lower a real edge and so take back much of that error, or reverse it. In our two tests, that gap lay 0.3 and 0.4 eV above the measured edge of absorption.", "Coordinates of k are in the reciprocal axes of the conventional cell."], "caution": "Some of these results are doubtful; see the notes after them.", "structure": {"cell": {"a": 6.106, "b": 6.628, "c": 15.101, "alpha": 79.1, "beta": 84.43, "gamma": 86.52}, "sites": [["N", "2i", 0.4552, 0.7724, 0.1432], ["H", "2i", 0.0259, 0.7266, 0.3415], ["H", "2i", 0.0748, 0.6508, 0.506], ["H", "2i", 0.1046, 0.5138, 0.8267], ["H", "2i", 0.1574, 0.7722, 0.6621], ["H", "2i", 0.1473, 0.8718, 0.1931], ["H", "2i", 0.2595, 0.167, 0.394], ["H", "2i", 0.259, 0.6279, 0.0694], ["H", "2i", 0.2549, 0.175, 0.5515], ["H", "2i", 0.305, 0.0972, 0.7151], ["H", "2i", 0.3554, 0.0498, 0.1813], ["H", "2i", 0.4342, 0.6984, 0.5594], ["H", "2i", 0.5057, 0.4898, 0.1004], ["Ni", "1a", 0, 0, 0], ["C", "2i", 0.0068, 0.7076, 0.6958], ["C", "2i", 0.0201, 0.4259, 0.2184], ["C", "2i", 0.183, 0.749, 0.3653], ["C", "2i", 0.2103, 0.7068, 0.4574], ["C", "2i", 0.1968, 0.2595, 0.3345], ["C", "2i", 0.2384, 0.464, 0.2024], ["C", "2i", 0.3192, 0.8877, 0.2039], ["C", "2i", 0.3563, 0.8211, 0.3026], ["C", "2i", 0.3668, 0.5834, 0.1243], ["C", "2i", 0.3658, 0.1506, 0.9046], ["C", "2i", 0.412, 0.7348, 0.4877], ["C", "2i", 0.413, 0.197, 0.5746], ["C", "2i", 0.4402, 0.1547, 0.6666], ["O", "2i", 0.3493, 0.3605, 0.2732], ["S", "2i", 0.2129, 0.2589, 0.9868], ["S", "2i", 0.2468, 0.9285, 0.8942]], "relaxed_in": "r²SCAN+rVV10", "starting_structure": "a measured one from the Crystallography Open Database"}, "values": {"refractive_index_at_long_wavelengths": 1.84, "electronic_permittivity": 3.39, "refractive_index_at_589_nm": 1.89, "refractive_index_at_589_nm_by_polarisation": {"at 31° from b": 1.72, "at 25° from c": 1.85, "at 39° from a": 2.09}, "birefringence_at_long_wavelengths": 0.325, "birefringence_at_589_nm": 0.371, "abbe_number": 22, "onset_of_direct_absorption_at_1_per_μm_eV": 3.55, "onset_above_band_gap_eV": 0.18, "onset_of_direct_absorption_at_10_per_μm_eV": 4.04, "direct_absorption_at_589_nm_per_μm": 0, "efficiency_of_an_ideal_solar_cell_0.5_μm_thick_by_direct_absorption_percent": 1.2}, "ground_state": {"method": "r²SCAN+rVV10", "program": "dft", "energy_above_hull_meV_per_atom": 216, "magnetic_order": "none"}, "notes_on_the_results": {"notes": ["The shift to HSE06's gap, of 1.55 eV, is probably set by d or f levels. It would then be false for the other transitions, and this spectrum far from the real one.", "Every transition is moved up by 1.55 eV, which makes the least direct gap 3.38 eV, as in HSE06. That is also its band gap, to within 0.02 eV.", "The transition across r²SCAN+rVV10's least direct gap, at a point near k = (0.05, −0.36, 0.11), is weak: its Kane energy 2|p|²/m is 0.01 eV, as a mean over polarisations. The first transition at that point whose mean Kane energy is 1 eV or more lies 2.46 eV higher.", "Some polarisation reaches 1 per μm at 3.39 eV, and at 4.00 eV all of them do, a spread of 0.62 eV. The first polarisation lies at 13° from b and the last at 40° from b, 53° apart. In between, the strongest absorption falls back to 1.6 per μm, at 3.53 eV.", "Up to 10 eV, the mean ε₂, smoothed by 0.1 eV, has peaks of 1.5 at 4.1 eV, 2.7 at 5.1 eV, 5.2 at 6.3 eV and 4.6 at 6.8 eV.", "If this gap lies between the filled and the empty d levels of Ni, HSE06 may overstate it, since in pyrite it sets such levels over 1 eV farther apart than GW does (Zhang and Jiang, 2021, Front. Chem. 9, 747972). The onsets would then be too high, and the index too low.", "The remaining notes are on the crystal's structure and ground state.", "The crystal's relaxation moved far from the starting structure.", "Its volume ends 9% smaller than in the measured structure from which it began. The calculation leaves out thermal and zero-point expansion.", "In our tests on crystals of molecules, so narrow a gap in r²SCAN+rVV10 was typically 40 to 50% narrower than HSE06's."], "on_the_method": {"known_error": "In our test on pyrite, in which so large a shift was set by d levels, this method put the edge of absorption over 1 eV too high."}}, "run_times": {"this_property": ["HSE06 single point with band energies (59 atoms, 18 k-points, bands at 9 k-points): 64 s on 32 vCPUs (AMD EPYC).", "r²SCAN+rVV10 single point with independent-particle optics (59 atoms, 32 k-points, 16-point k-mesh for the optics, 245 bands, k·p interpolation between the k-points): 47 s on 16 vCPUs (AMD EPYC).", "r²SCAN+rVV10 single point with independent-particle optics (59 atoms, 32 k-points, 1 k-point for the optics, 82 empty bands): 49 s on 16 vCPUs (Intel Xeon).", "Together these used 60 vCPU-minutes."]}}